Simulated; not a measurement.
{"formula": "Li3Tl(NO3)4", "space_group": "R32", "property": "refractive index and optical absorption", "method": {"name": "r²SCAN by independent particles, moved to HSE06's gap, without excitons, local fields, phonons or spin–orbit coupling", "program": "dft", "known_error": "In our tests on 54 crystals with direct gaps over 1.2 eV, it missed the refractive index measured below the gap by 3% on average, while Abbe numbers were about a quarter too high, and absorption near the edge was often only half the measured."}, "notes": ["Local fields, which are strong in a molecule or a molecular ion, would lower the index most along its bonds, and can halve the birefringence. If p, d or f levels of Tl form a band edge, spin–orbit coupling mixes them, which can brighten a weak or forbidden transition, though not one that parity forbids.", "The nitrate ion also absorbs light near 4.1 eV, by an excitation within the ion, which a band gap leaves out (in water at 303 nm: Holliman et al., 2017, Sci. Rep. 7, 11105).", "Coordinates of k are in the reciprocal axes of the conventional cell.", "The remaining notes are on the crystal's structure and ground state.", "The gap in r²SCAN is typically 20 to 30% too narrow, by our tests."], "caution": "Some of these results are doubtful; see the notes after them.", "structure": {"cell": {"a": 9.782, "c": 8.291}, "sites": [["Li", "9d", 0.538, 0, 0], ["Tl", "3a", 0, 0, 0], ["N", "3b", 0, 0, 0.5], ["N", "9e", 0.4577, 0, 0.5], ["O", "9e", 0.5866, 0, 0.5], ["O", "9e", 0.8718, 0, 0.5], ["O", "18f", 0.0004, 0.2113, 0.7937]], "relaxed_in": "r²SCAN", "starting_structure": "a calculated one from the Alexandria database"}, "values": {"refractive_index_at_long_wavelengths": 1.76, "electronic_permittivity": 3.1, "refractive_index_at_589_nm": 1.8, "refractive_index_at_589_nm_by_polarisation": {"across c": 1.92, "along c": 1.55}, "birefringence_at_long_wavelengths": 0.332, "birefringence_at_589_nm": 0.368, "abbe_number": 23, "onset_of_direct_absorption_at_1_per_μm_eV": 4.51, "onset_above_band_gap_eV": 0.04, "onset_of_direct_absorption_at_10_per_μm_eV": 4.51, "direct_absorption_at_589_nm_per_μm": 0, "efficiency_of_an_ideal_solar_cell_0.5_μm_thick_by_direct_absorption_percent": 0.0}, "ground_state": {"method": "r²SCAN", "program": "dft", "energy_above_hull_meV_per_atom": 38, "magnetic_order": "none"}, "notes_on_the_results": {"notes": ["Every transition is moved up by 1.01 eV, which makes the least direct gap 4.51 eV, as in HSE06. The band gap in HSE06 is 4.47 eV, and without phonons nothing is absorbed between the two.", "The transition across r²SCAN's least direct gap, at the zone-boundary point k = (0, 1, 0.5), is forbidden or nearly so: its Kane energy 2|p|²/m is under 0.01 eV. The first transition at that point whose mean Kane energy is 1 eV or more lies 1.63 eV higher. But absorption is strong just above that gap, so the transition across the least direct gap doesn't describe the edge.", "Up to 12 eV, the mean ε₂, smoothed by 0.1 eV, has peaks of 4.1 at 4.7 eV, 0.89 at 5.5 eV, 5.8 at 6.8 eV and 1.2 at 9.5 eV.", "Spin–orbit coupling, which is left out, narrows the least direct gap by 0.07 eV, and may move the onsets by as much.", "The onsets share the error of HSE06's gap. In our tests on crystals other than halides to which it gave 4 to 6 eV, HSE06 missed 14 measured band gaps by 0.4 eV on average, nearly always too narrow, and 28 edges of absorption by as much, either way."]}, "run_times": {"this_property": ["HSE06 single point with band energies (20 atoms, 3×3×3 k-mesh, bands at 5 k-points): 42 s on 16 vCPUs (Intel Xeon).", "r²SCAN single point with independent-particle optics (20 atoms, 100 k-points, 110 bands, k·p interpolation between the k-points): 56 s on 4 vCPUs (Intel Xeon).", "r²SCAN single point with independent-particle optics (20 atoms, 100 k-points, 1 k-point for the optics, 33 empty bands): 26 s on 4 vCPUs (Intel Xeon).", "Together these used 17 vCPU-minutes."]}}